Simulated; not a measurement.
{"formula": "V5Mo4Cr", "space_group": "P4/mmm", "property": "optical response and colour of a metal", "method": {"name": "r²SCAN", "program": "dft", "known_error": "In our tests on 21 metals, its reflectance near 633 nm missed the measured one by 4 percentage points in the median, but by 19 to 28 in copper, TiN and AuAl₂, and in an earlier test by 38 in VN."}, "notes": ["The spectrum is that of independent particles, without local fields or spin–orbit coupling. The free electrons' damping isn't calculated, but taken as 0.1 eV. The transitions between bands are smeared by 0.1 eV, and their lifetimes, which would smooth peaks and dips, are left out.", "A reflectance is a flat surface's at normal incidence, and the colour is that of its mirror reflection in daylight. They and ε are means over polarisations. The film is free-standing and has that mean ε, and the sunlight is AM1.5G. The sphere is far smaller than the wavelength, and a value for a range is a mean over photon energy. The dip is the lowest clear local minimum from 390 to 750 nm, and its place is only rough.", "These are the figures of the magnetic order that is given, and can change much with that order. The plasma energy and colour can be far off if the moments are false.", "The lowest plasmon is taken as the first energy at which ε₁ rises through zero with an ε₂ under 2, or under 5 if that zero is sharp. The strongest peak of energy loss can lie far higher. Over 8 eV ε₁ often grazes zero, so the plasmon can be many eV wide, and another zero could have counted. Its energy hasn't been tested against measurement.", "The remaining notes are on the crystal's structure and ground state.", "r²SCAN puts the magnetic metals Cr, Fe and Co too low in energy beside many of their compounds, so one that has been made can seem unstable, most of all where that element is among its competing phases.", "r²SCAN can give a metal moments that are too large, or that the real one lacks, and can choose the wrong order."], "caution": "The crystal's structure or ground state is in some doubt; see the notes after the results.", "values": {"unscreened_plasma_energy_of_free_electrons_eV": 6.57, "least_unscreened_plasma_energy_over_polarisations_eV": 5.59, "polarisation_of_plasmon_and_onset": "across c", "lowest_plasmon_eV": 11.21, "interband_onset_eV": null, "reflectance_percent": {"450 nm": 57, "550 nm": 60, "633 nm": 58, "650 nm": 58}, "permittivity_at_633_nm": {"ε1": 2.4, "ε2": 28}, "dip_in_reflectance": {"wavelength_nm": 420, "reflectance_percent": 56}, "interband_ε2": {"0.5 eV": 88, "0.75 eV": 42, "1 eV": 30, "1.25 eV": 34, "1.5 eV": 30, "2 eV": 28, "3 eV": 24, "5 eV": 14}, "colour_CIELAB": {"L*": 81, "a*": -2, "b*": 2, "C*": 3}, "sunlight_absorbed_by_an_opaque_piece_percent": 34, "daylight_through_a_10_nm_film_percent": 14, "width_of_hyperbolic_range_eV": 0.0, "absorption_of_a_small_sphere_in_water_um2_per_um3": {"400 to 700 nm": 9.7, "700 to 1350 nm": 4.2}, "mean_interband_ε2_from_800_to_2500_nm": 40}, "structure": {"cell": {"a": 3.038, "c": 15.187}, "sites": [["V", "1a", 0, 0, 0], ["V", "2g", 0, 0, 0.2024], ["V", "2g", 0, 0, 0.4041], ["Mo", "2h", 0.5, 0.5, 0.1011], ["Mo", "2h", 0.5, 0.5, 0.3033], ["Cr", "1d", 0.5, 0.5, 0.5]], "relaxed_in": "r²SCAN", "starting_structure": "a calculated one from the Alexandria database"}, "ground_state": {"method": "r²SCAN", "program": "dft", "energy_above_hull_meV_per_atom": 28, "magnetic_order": "ferrimagnetic", "kind_of_order_is_decided_in_this_method": false}, "notes_on_the_results": {"notes": ["The free electrons' plasma energy is 6.57 eV (7.0 across c and 5.6 along c). The plasmon is given for light polarised across c, where the crystal conducts best. That polarisation's ε₁ first rises through zero at 1.83 eV, but with an ε₂ of 27 that is too damped to count as a plasmon. The lowest zero that is sharp, or has little loss, is the plasmon at 11.21 eV.", "Up to 8 eV, the mean ε₂ of the transitions between bands has a local peak of 4.4 at 7.6 eV. For light polarised across c, the ε₂ of the transitions between bands is already over 1 at 0.3 eV, the lowest energy that is looked at, so no onset is given. A clear window, in which it stays under 1 just above the plasmon, is looked for only where the plasmon lies under 5 eV.", "The absorption of a small sphere of it in water has no strong, clear peak between 0.5 and 5 eV, but rises to 26 μm² per μm³ by 5 eV. The sphere's plasmon needs ε₁ near −3.5 and a small ε₂.", "From 3.15 eV to 3.25 eV, ε₁ is negative for one polarisation and positive for another, and that is the widest of several such stretches. But to count as hyperbolic it has to be larger in size than ε₂ in both, and no such range is 0.05 eV wide. Within that stretch it comes nearest at 3.22 eV, where ε is −0.61 + 25i across c and 0.67 + 27i along c.", "The remaining notes are on the crystal's structure and ground state.", "The magnetic order is undecided, since the lowest states are too close to rank with confidence."]}, "run_times": {"this_property": ["r²SCAN single point with independent-particle optics (10 atoms, 676 k-points, 338-point k-mesh for the optics, 164 bands, k·p interpolation between the k-points, spin-polarised): 95 s on 16 vCPUs (AMD EPYC)."]}}